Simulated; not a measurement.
{"fragment": "Al(N(CH3)2)3F", "formula": "AlC6H18N3F", "face": "Al₃Ti(110)", "about": "Part of a network of reactions for the thermal atomic layer deposition of Al3Ti on itself. The slab was cut from the crystal at rev-vdW-DF2's lattice (a = 3.833, c = 8.610 Å), and is 8.1 Å thick, with its lowest 57% of atoms held and Al outermost. In rev-vdW-DF2 it had the lowest surface energy of 23 endings of 9 low-index faces that aren't polar, each in its smallest cell, at chemical potentials midway between those of the film's equilibria with its two neighbouring solids. In rev-vdW-DF2's tests of this slab with Cl, CO and an adatom, a finer k-mesh than the energies' moved an energy of adsorption by up to 0.03 eV (1.9%), a wider cell (where the site was the same) by 0.007 eV (0.5%), and more held layers by 0.07 eV (4.5%), where the percentages are of those energies' mean size.", "method": "Plane-wave PAW DFT. rev-vdW-DF2 made the structures and vibrations, from starts that learned potentials proposed, and r²SCAN+rVV10, optB88-vdW and RPBE are single points on those structures. optB88-vdW is close kin to rev-vdW-DF2, so their agreement shows little, and RPBE has no dispersion, so it binds large fragments too weakly. A star marks what is adsorbed. Each fragment is alone in its cell on a clean face, where a film that grows is crowded and rough. Energies are electronic, with no zero-point energy unless they say so. The slab is Al88Ti24, with its lowest 64 atoms held, in a cell of 1.87 nm² by 27.5 Å, with a dipole correction. Its k-mesh is 2×2 shifted for structures and 2×2 shifted for energies, which are extrapolated from a Gaussian smearing of 0.2 eV. Each energy had a search for lower electronic states. rev-vdW-DF2's also tested for a magnet, and the other methods have spin only where it found one. Free molecules and solids were relaxed in rev-vdW-DF2 too, in cells and meshes of their own, and each method has one cutoff for them and the slab. Atoms count as bonded within 1.22 times the sum of their covalent radii plus 0.1 Å, and hollows of different stacking aren't told apart. Wavenumbers are with the slab held still, so by the reduced mass the stretch of a bond to one of its atoms is too low, by up to about half where that atom is much the lighter.", "search": "The learned potential PET-MAD relaxed 112 starts, which were made by docking it at random sites. It then tried 96 changes to the lowest. Another learned potential relaxed 144 more starts. DFT relaxed 4 of the proposed structures.", "known_errors": ["Against 9 binding energies of H, O and small molecules on Ru, Rh and Ir, derived from measurements, the mean absolute error was 0.33 eV (29% of the mean size) in rev-vdW-DF2, 0.49 (43%) in r²SCAN+rVV10, 0.33 (29%) in optB88-vdW and 0.29 (25%) in RPBE. In rev-vdW-DF2, all of them were too strong. RPBE's error is mostly that of NH₃ and two alkanes, which it binds too weakly or not at all. In rev-vdW-DF2, 7 differences between them of over 0.2 eV (0.61 on average) were 25% off, and 100% had the right sign. So rev-vdW-DF2 missed our pass mark (0.2 eV and 25%, with differences under 50% off and 85% right in sign). Trends between faces are barely tested. No measured case had a halogen, a precursor or a large ligand, or was on Mo or a compound.", "In all 26 whole reactions that were checked against tabulated enthalpies (of metal halides, carbonyls and RuO₄), all four methods put the way from the gaseous precursor to the film too far uphill, by a mean 1.6 to 1.9 eV a molecule (47% to 57% of the mean size). Their spread doesn't show this error, and how it's shared among the steps is unknown.", "A random 75 early fragments were searched again, about three times as hard and from another seed. In rev-vdW-DF2 that found a state over 0.1 eV lower (3% of a mean formation energy) in 6 of them, by at most 0.8 eV. The larger ones among them had had about 50 to 65 starts on PET-MAD, where later ones have 112."], "first_starts_that_became_something_else_on_PET-MAD": {"Al(N(CH3)2)3* + F*": 2, "Al(N(CH3)2)2F* + N(CH3)2*": 2}, "formation_energy_eV": {"reaction": "Al(solid) + 6 CH4(g) + 3 NH3(g) + HF(g) → Al(N(CH3)2)3F* + 8 H2(g)", "rev-vdW-DF2": 0.78, "r²SCAN+rVV10": 1.31, "optB88-vdW": 0.22, "RPBE": 4.43, "range": "4.21 eV, 250% of their mean size (1.09 eV without RPBE)", "signs": "agree"}, "in_rev-vdW-DF2": {"bonded": "Al to 1 Al; N to 1 Al (×3)", "bonds_to_the_slab_Å": {"Al1–Al(s)": [3.09], "N6–Al(s)": [2.04], "N15–Al(s)": [2.07], "N24–Al(s)": [2.08]}, "own_bonds_Å": {"Al1–N6": 1.93, "C2–N6": 1.48, "N6–C7": 1.49, "Al1–N15": 1.97, "C11–N15": 1.5, "N15–C16": 1.49, "Al1–N24": 2.02, "C20–N24": 1.5, "N24–C25": 1.5, "Al1–F29": 1.7}, "bader_charge_e": -1.13, "bader_charges_e": {"Al1": 2.43, "C2": 0.27, "N6": -1.5, "C7": 0.28, "C11": 0.28, "N15": -1.48, "C16": 0.27, "C20": 0.27, "N24": -1.45, "C25": 0.26, "F29": -0.87}, "work_function_eV": {"clean": 4.31, "with_it": 3.85}, "largest_move_of_a_slab_atom_Å": 0.44, "poses_and_their_eV_above_it_on_the_structures_mesh": [["Al to 1 Al; N to 1 Al (×3)", 0.0], ["N to 1 Al (×2)", 0.06], ["Al to 1 Al; N to 1 Al (×3)", 0.11], ["N to 1 Al (×2)", 0.19]], "structure_Å": "Al1 0.00 0.00 2.61; C2 1.41 -2.44 2.67; H3 1.43 -3.53 2.49; H4 2.27 -2.00 2.14; H5 1.52 -2.27 3.75; N6 0.13 -1.88 2.17; C7 -0.95 -2.73 2.75; H8 -1.05 -2.56 3.83; H9 -1.90 -2.53 2.25; H10 -0.71 -3.79 2.56; C11 -2.86 -0.12 3.14; H12 -3.03 -1.17 2.87; H13 -2.54 -0.06 4.19; H14 -3.83 0.40 3.02; N15 -1.86 0.53 2.24; C16 -1.98 1.98 2.52; H17 -1.71 2.19 3.57; H18 -1.33 2.56 1.85; H19 -3.01 2.32 2.35; C20 2.81 0.50 3.09; H21 2.51 0.27 4.12; H22 3.64 1.23 3.12; H23 3.20 -0.40 2.60; N24 1.68 1.09 2.31; C25 1.44 2.43 2.93; H26 0.63 2.97 2.42; H27 1.17 2.32 3.99; H28 2.35 3.04 2.86; F29 0.01 0.04 4.31; Al(s) -0.12 -1.85 0.14; Al(s) -2.21 0.04 0.25; Al(s) 2.22 1.34 0.32"}, "run_times": ["a search for a fragment's poses with the learned potential PET-MAD (141 atoms): 1,101 s on 16 vCPUs (AMD EPYC).", "relaxations with a learned potential, and not DFT (141 atoms): 42 s on one shared H100.", "rev-vdW-DF2 relaxation of a slab, 5 runs (112 to 141 atoms): 39 to 549 s each on 16 vCPUs (AMD EPYC, Intel Xeon).", "rev-vdW-DF2 single point on a slab, with a search for lower electronic states, 4 runs (112 to 141 atoms): 21 to 460 s each on 16 vCPUs (AMD EPYC, Intel Xeon).", "r²SCAN+rVV10 single point on a slab, with a search for lower electronic states, 2 runs (112 to 141 atoms): 112 to 121 s each on 16 vCPUs (AMD EPYC).", "optB88-vdW single point on a slab, with a search for lower electronic states, 2 runs (112 to 141 atoms): 41 to 49 s each on 16 vCPUs (AMD EPYC).", "RPBE single point on a slab, with a search for lower electronic states, 2 runs (112 to 141 atoms): 25 to 27 s each on 16 vCPUs (AMD EPYC).", "rev-vdW-DF2 force constants of an adsorbate by finite differences in the DFT code, 5 runs (141 atoms): 618 to 3,182 s each on 16 vCPUs (AMD EPYC, Intel Xeon)."]}